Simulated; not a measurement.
{"molecule": "SiMe3(NEt2)", "what": "The cross section and rate for the ionisation of (diethylamino)trimethylsilane by electrons, with its polarisability, in the gas", "formula": "C7H19NSi", "ligands": {"Me": "methyl", "NEt2": "diethylamido"}, "about": "Each species is calculated as one molecule in vacuum, in its lowest form found. Molecules are chosen to fill series, and some have never been made.", "series": ["The ions of MMe3(NEt2), in the gas", "The ions of Si(NEt2)X3, in the gas", "The ions of SiMe3X, in the gas", "The ions of SiMeₙ(NEt2), in the gas"], "method": {"structure": "The lowest form found of the neutral, a singlet, from starts that the learned potential OrbMol-v2 proposed. It was relaxed in ωB97X-D3(BJ), in PySCF.", "cross_section": "The binary-encounter-Bethe (BEB) model of Kim and Rudd (Phys. Rev. A 50, 3954), a formula with no fitted constant, on the binding and kinetic energies of Hartree–Fock orbitals from PySCF 2.15.1. Those are in def2-TZVP. The level with the largest share (99%) of the orbital that ωB97X-D3(BJ)'s ion lacks is moved to ωB97M-V's vertical ionisation energy, as is any that lies above that, and the others keep Hartree–Fock's energies, which are often too deep. The rates depend strongly on those levels, so they're rougher than the peak. It's the total over all the ions that a collision gives, but leaves out excitation followed by autoionisation. Orbitals of like energies are listed together. Atoms beyond Ne have that basis uncontracted, and SBKJC core potentials, after Huo and Kim (Chem. Phys. Lett. 319, 576). Ionisation from those cores is left out.", "on_G₀W₀'s_levels": "The same sum, on ωB97X-D3(BJ)'s orbitals in that basis, with their binding energies from PySCF's G₀W₀ (density-fitted, by analytic continuation), and with no level moved. Each estimates a band of the photoelectron spectrum, without spin–orbit coupling, though beyond about 20 eV a real band often breaks up into satellites. Levels that DFT puts deeper than 40 eV only keep DFT's energies, and are marked so. A level's make-up is Löwdin's, in the free atoms' orbitals.", "dipole_and_polarisability": "ωB97M-V without its VV10 term, in PySCF, with all electrons in x2c-TZVPPall and diffuse functions. The polarisability is the electronic part alone, from the dipole in small static fields."}, "checks_against_measurements": ["On 13 measured peak cross sections of main-group molecules (etchants, CO2 and halides of Si, Ga, Ge and Sn), BEB on Hartree–Fock's levels is off by a mean of 1.54 Å² (20.6%), and it misses the limits that were set beforehand (20% in values, 50% in their differences, and 85% of those with the right sign). Its mean signed error is -9.8%, and its largest is 3.71 Å². Its differences between related molecules are 38% off, and 10 of the 11 that are clearly not zero have the right sign. On those 13, BEB on G₀W₀'s levels is off by 22.7%, and misses the limits too. On 7 more (alcohols, oxides of nitrogen and C2H2), which are too few to judge, the two are off by 12.5% and 20.6%, or 16.1% and 19.5% with a rough value for SiMe4.", "The rates, and the cross sections away from the peak, aren't checked.", "On 240 measured photoelectron bands up to 20 eV, of 50 small closed-shell molecules with no metal (matched in order), G₀W₀ is off by a mean of 0.24 eV (1.6%) and at most 1.0 eV, which passes the limit of 3% that was set beforehand. On 58 measured first bands of closed shells, many with heavy atoms, G₀W₀ is off by a mean of 0.15 eV (1.3%) and at most 0.5 eV, which passes the limit of 3% that was set beforehand. Radicals' aren't checked.", "On 16 measured polarisabilities (of hydrides, halides, three metallocenes and OsO4), ωB97M-V is off by a mean of 0.31 Å³ (3.6%), which passes the limit of 6% that was set beforehand, as do its trends. It had no case like this one, so this counts as unchecked."], "vertical_ionisation_energy_eV": {"ωB97M-V": 7.77, "PBE0-D3(BJ)": 7.55, "r²SCAN-D4": 7.42, "B2GP-PLYP-D3(BJ)": 7.75}, "Hartree–Fock_orbitals_[binding_eV,kinetic_eV,electrons]": [[9.2, 44.0, 2, "moved to the ionisation energy"], [11.6, 29.4, 4], [12.2, 34.9, 2], [12.9, 31.5, 2], [13.8, 30.6, 6], [14.3, 26.6, 6], [14.9, 26.3, 6], [15.3, 28.7, 2], [15.4, 25.0, 2], [15.9, 27.1, 2], [16.5, 22.9, 2], [17.3, 28.4, 2], [18.4, 26.9, 2], [21.4, 35.3, 2], [23.2, 35.2, 2], [24.9, 32.9, 4], [25.8, 34.2, 2], [26.4, 32.7, 2], [27.7, 36.1, 2], [32.4, 44.6, 2], [305.1, 435.9, 14], [422.2, 601.8, 2]], "BEB_cross_section_Å²": {"8 eV": 0.0417, "10 eV": 0.44, "12 eV": 0.877, "15 eV": 2.63, "20 eV": 8.2, "30 eV": 16.4, "50 eV": 23.3, "70 eV": 24.7, "100 eV": 24.0, "200 eV": 19.0, "500 eV": 11.0, "1000 eV": 6.66}, "its_peak": {"eV": 74, "Å²": 24.8}, "BEB_rate_coefficient_for_Maxwellian_electrons_m³_per_s": {"kT = 2 eV": {"value": 6.4e-16, "with_the_methods'_highest_and_lowest_ionisation_energies": [6.4e-16, 7.5e-16]}, "kT = 3 eV": {"value": 4.6e-15, "with_the_methods'_highest_and_lowest_ionisation_energies": [4.6e-15, 5e-15]}, "kT = 5 eV": {"value": 3e-14, "with_the_methods'_highest_and_lowest_ionisation_energies": [3e-14, 3.1e-14]}, "kT = 10 eV": {"value": 1.6e-13, "with_the_methods'_highest_and_lowest_ionisation_energies": [1.6e-13, 1.7e-13]}}, "on_G₀W₀'s_levels": {"G₀W₀_levels_[binding_eV,kinetic_eV,electrons,make-up]": [[8.1, 45.3, 2, "66% N 2p, 20% C 2p"], [10.8, 29.9, 4, "66% C 2p"], [11.4, 35.7, 2, "39% C 2p, 30% H 1s"], [12.2, 31.8, 2, "48% C 2p, 44% H 1s"], [12.9, 31.3, 6, "59% C 2p, 32% H 1s"], [13.5, 27.3, 6, "59% C 2p, 38% H 1s"], [13.9, 28.4, 4, "61% C 2p, 30% H 1s"], [14.3, 25.0, 4, "60% C 2p, 32% H 1s"], [14.3, 28.3, 2, "58% C 2p, 26% H 1s"], [14.8, 27.5, 2, "63% C 2p, 25% H 1s"], [15.3, 22.9, 2, "60% C 2p, 21% H 1s"], [15.9, 28.9, 2, "55% C 2p, 20% N 2p"], [16.9, 27.5, 2, "48% C 2p, 20% H 1s"], [19.2, 35.9, 2, "29% H 1s, 24% C 2s"], [20.7, 36.2, 2, "36% C 2s, 32% H 1s"], [21.9, 33.7, 4, "51% C 2s, 38% H 1s"], [22.6, 36.5, 2, "45% C 2s, 31% H 1s"], [23.0, 31.6, 2, "46% C 2s, 28% H 1s"], [24.2, 37.1, 2, "58% C 2s, 26% H 1s"], [27.5, 45.0, 2, "40% N 2s, 29% C 2s"], [279.2, 435.5, 14, "99% C 1s", "DFT's"], [391.2, 601.3, 2, "100% N 1s", "DFT's"]], "BEB_cross_section_Å²": {"10 eV": 0.337, "12 eV": 0.997, "15 eV": 3.63, "20 eV": 10.1, "30 eV": 19.3, "50 eV": 26.4, "70 eV": 27.7, "100 eV": 26.7, "200 eV": 20.8, "500 eV": 12.0, "1000 eV": 7.23}, "its_peak": {"eV": 71, "Å²": 27.7}, "BEB_rate_coefficient_for_Maxwellian_electrons_m³_per_s": {"kT = 2 eV": 6.9e-16, "kT = 3 eV": 5.4e-15, "kT = 5 eV": 3.6e-14, "kT = 10 eV": 1.9e-13}, "agreement": "Its first level, at 8.09 eV, is 4% above ωB97M-V's vertical ionisation energy. Its peak is 12% above that on Hartree–Fock's levels, and its rate at kT = 3 eV is 19% above theirs."}, "in_ωB97M-V": {"dipole_moment_D": 0.4, "mean_polarisability_Å³": 18.1}, "atoms_in_ωB97X-D3(BJ)_Å": "Si 0.000 0.000 0.000; C -1.562 -0.384 -0.969; H -1.452 -0.113 -2.031; H -2.424 0.175 -0.570; H -1.804 -1.458 -0.924; C 1.381 -1.056 -0.699; H 1.599 -0.799 -1.748; H 2.309 -0.924 -0.120; H 1.108 -2.124 -0.671; C -0.282 -0.427 1.800; H 0.614 -0.231 2.409; H -0.521 -1.499 1.889; H -1.124 0.136 2.233; C 2.318 2.587 -1.477; C 0.840 2.206 -1.409; N 0.446 1.665 -0.114; C 0.109 2.655 0.898; C -1.326 3.178 0.803; H 2.576 3.020 -2.458; H 2.571 3.329 -0.703; H 2.949 1.700 -1.309; H 0.215 3.083 -1.663; H 0.624 1.461 -2.195; H 0.274 2.220 1.896; H 0.817 3.500 0.823; H -1.529 3.603 -0.193; H -2.048 2.363 0.971; H -1.516 3.964 1.553", "run_times": ["ωB97X-D3(BJ) relaxations of a neutral species, with its vibrations, and its single points in four functionals and with spin–orbit coupling, and its ions at that structure, its Hartree–Fock orbitals and its dipole in small fields, in PySCF (28 atoms): 1,877 s on 8 vCPUs (AMD EPYC).", "ωB97X-D3(BJ) single points of a neutral and its cation, with the neutral's Hartree–Fock orbitals and G0W0 levels, in PySCF (28 atoms): 207 s on 8 vCPUs (Intel Xeon)."]}